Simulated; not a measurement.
{"formula": "La10Sn3Ge3", "space_group": "P-62m", "property": "Mössbauer parameters", "of": {"nucleus": "119Sn"}, "method": {"name": "r²SCAN", "program": "dft", "known_error": "In our tests its isomer shifts missed 27 measured ones by 0.12 mm/s on average, and its splittings were typically a quarter off, and too large for tin(II)."}, "notes": ["The parameters are for atoms at rest. Velocities are for the γ ray of 23.87 keV. The splitting has the sign of eQVzz, for the excited level's tabulated quadrupole moment Q of −132 mb (Stone, IAEA, INDC(NDS)-0833, 2021).", "The hyperfine field rests on the calculated magnetic order, leaves out its orbital and dipolar parts, and isn't given as a value. At Sb in Pd₂MnSb it was 15% too large (Phys. Rev. C 13, OSTI 7362589).", "The isomer shift is against CaSnO₃ or SnO₂, from the density at the nucleus by a straight line that is fitted to the measured shifts of 27 sites. How well it ranks similar crystals hasn't been tested.", "Spin–orbit coupling is left out, which can move the gradients at and beside Sn. In our tests it moved some heavy elements' by next to nothing, and Bi's in Bi₂Se₃ by over half.", "The gradients are those of the magnetic state, whose order, uneven filling of the orbitals or slight distortion can give a site a gradient or an asymmetry that the structure's symmetry forbids.", "The remaining notes are on the crystal's structure and ground state.", "r²SCAN can give a metal moments that are too large, or that the real one lacks, and can choose the wrong order."], "caution": "The crystal's structure or ground state is in some doubt; see the notes after the results.", "structure": {"cell": {"a": 9.38, "c": 6.824}, "sites": [["La", "3f", 0.2641, 0, 0], ["La", "3g", 0.7413, 0, 0.5], ["La", "4h", "1/3", "2/3", 0.2739], ["Sn", "3f", 0.6145, 0, 0], ["Ge", "3g", 0.3785, 0, 0.5]], "relaxed_in": "r²SCAN", "starting_structure": "a calculated one from the Alexandria database"}, "values": {"sites": {"Sn": {"isomer_shift_mm_per_s": 1.89, "quadrupole_splitting_mm_per_s": -0.56, "Vzz_1e21_V_per_m2": 6.58, "asymmetry": 0.47, "Vzz_axis": "along c", "contact_hyperfine_field_T": null}}}, "ground_state": {"method": "r²SCAN", "program": "dft", "energy_above_hull_meV_per_atom": 54, "magnetic_order": "ferromagnetic", "kind_of_order_is_decided_in_this_method": false}, "notes_on_the_results": {"notes": ["At Sn the calculation gives a contact hyperfine field of −1.9 T, counted as positive along the crystal's net spin moment.", "By Löwdin's projections, Sn's valence shell holds 1.38 s and 3.16 p electrons, of which the p orbital along the axis of Vzz holds 1.04 electrons, and the two across it 1.06 each on average. These counts move charge from anions to cations, so they compare only between sites with like neighbours, and to about 0.03 electron. In our tests an imbalance of under 0.2 electron followed the gradient poorly. In a few test crystals an s electron was worth about +3.6 mm/s of shift, and a p electron −0.4.", "The remaining notes are on the crystal's structure and ground state.", "The magnetic order is undecided, since the lowest states are too close to rank with confidence."]}, "run_times": {"this_property": ["r²SCAN single point with electric field gradients, 2 runs (16 atoms, spin-polarised): 93 s (216 k-points) and 2.5 min (490 k-points) on 16 vCPUs.", "r²SCAN single point (16 atoms, 288 k-points, spin-polarised): 3.7 min on 16 vCPUs (Intel Xeon).", "Together these used 2.1 vCPU-hours."]}}